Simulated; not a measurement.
{"formula": "Y4Ga2O9", "space_group": "Pbcn", "property": "refractive index and optical absorption", "method": {"name": "r²SCAN by independent particles, moved to HSE06's gap, without excitons, local fields, phonons or spin–orbit coupling", "program": "dft", "known_error": "In our tests on 54 crystals with direct gaps over 1.2 eV, it missed the refractive index measured below the gap by 3% on average, while Abbe numbers were about a quarter too high, and absorption near the edge was often only half the measured."}, "notes": ["The remaining notes are on the crystal's structure and ground state.", "The gap in r²SCAN is typically 20 to 30% too narrow, by our tests."], "caution": "The crystal's structure or ground state is in some doubt; see the notes after the results.", "values": {"refractive_index_at_long_wavelengths": 1.93, "electronic_permittivity": 3.73, "refractive_index_at_589_nm": 1.96, "refractive_index_at_589_nm_by_polarisation": {"along a": 1.94, "along b": 1.96, "along c": 1.98}, "birefringence_at_long_wavelengths": 0.035, "birefringence_at_589_nm": 0.036, "abbe_number": 45, "onset_of_direct_absorption_at_1_per_μm_eV": 5.28, "onset_above_band_gap_eV": 0.07, "onset_of_direct_absorption_at_10_per_μm_eV": 6.27, "direct_absorption_at_589_nm_per_μm": 0, "efficiency_of_an_ideal_solar_cell_0.5_μm_thick_by_direct_absorption_percent": 0.0}, "structure": {"cell": {"a": 11.45, "b": 6.033, "c": 10.967}, "sites": [["Y", "8d", 0.0005, 0.2499, 0.0844], ["Y", "8d", 0.1394, 0.2291, 0.7921], ["Ga", "8d", 0.2281, 0.4418, 0.5399], ["O", "4c", 0, 0.035, 0.25], ["O", "8d", 0.0542, 0.3847, 0.6134], ["O", "8d", 0.1169, 0.0435, 0.9697], ["O", "8d", 0.1755, 0.4342, 0.3781], ["O", "8d", 0.2245, 0.2999, 0.1349]], "relaxed_in": "r²SCAN", "starting_structure": "a calculated one from the Materials Project"}, "ground_state": {"method": "r²SCAN", "program": "dft", "energy_above_hull_meV_per_atom": 71, "magnetic_order": "none"}, "notes_on_the_results": {"notes": ["Every transition is moved up by 1.00 eV, which makes the least direct gap 5.22 eV, as in HSE06. That is also its band gap.", "The transition across r²SCAN's least direct gap, at Γ, is allowed: its Kane energy 2|p|²/m is 2.25 eV, as a mean over polarisations (6.8 along a, 0.00 along b and 0.00 along c). That is summed over the 2 transitions within about 0.03 eV of the lowest.", "Some polarisation reaches 1 per μm at 5.22 eV, and at 5.57 eV all of them do, a spread of 0.34 eV. By axis, it is first reached at 5.22 eV along a, 5.49 eV along b and 5.57 eV along c.", "Up to 12 eV, the mean ε₂, smoothed by 0.1 eV, has a peak of 5.9 at 9.6 eV.", "The onsets share the error of HSE06's gap. In our tests on crystals other than halides to which it gave 4 to 6 eV, HSE06 missed 14 measured band gaps by 0.4 eV on average, nearly always too narrow, and 28 edges of absorption by as much, either way.", "The remaining notes are on the crystal's structure and ground state.", "Another structure of this formula, one from the Materials Project in space group P2_1/c, lies 42 meV per atom below the crystal."]}, "run_times": {"this_property": ["HSE06 single point with band energies (60 atoms, 12 k-points, bands at 6 k-points): 64 s on 32 vCPUs (Intel Xeon).", "r²SCAN single point with independent-particle optics (60 atoms, 24 k-points, 12-point k-mesh for the optics, 495 bands, k·p interpolation between the k-points): 2.9 min on 16 vCPUs (Intel Xeon).", "r²SCAN single point with independent-particle optics (60 atoms, 24 k-points, 1 k-point for the optics, 179 empty bands): 21 s on 16 vCPUs (AMD EPYC).", "Together these used 86 vCPU-minutes."]}}